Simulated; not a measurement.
{"formula": "Sr2FeO3F", "space_group": "P4/nmm", "property": "surface energy and band edges", "of": {"face": "(1 0 1)", "termination": "half a plane of Fe2O2, with OF at 0.62 Å beneath it as cut"}, "method": {"name": "r²SCAN+U (U = 2.5 eV on Fe) on a slab, with HSE06 for the band edges that are marked so", "program": "dft", "known_error": "Magnets with a gap are untested, and on ten faces of other crystals ionisation energies were on average 0.8 eV too low in r²SCAN and 0.4 eV off in HSE06, and up to 1.7 and 1.1 too low. No slab in those tests had a U."}, "notes": ["The slab was started in the crystal's magnetic order, and no other was tried at the face.", "The band edges are the crystal's own, and leave out the face's states in the gap.", "The moments are sizes, for each element's outermost atoms, however deep those lie. Each is within a sphere whose radius is about 0.4 of its atom's shortest bond, so a change in that bond at the face changes the value by that alone.", "The cut leaves half of one plane on each side, and a face that ends in a whole plane can have very different values.", "The cut breaks 15.1 Sr–O (2.52 to 2.76 Å), 7.5 Sr–F (2.83 Å), 3.8 Fe–F (2.71 Å) and 3.8 Fe–O (1.96 Å) bonds per nm², for the two new faces together.", "With a U, the d or f electrons at a face may have several states, and no other was sought.", "The slab is bare and stoichiometric. A learned potential (PET-OMat) chose its cut and starting positions, from which r²SCAN+U relaxed it, with its middle held. A reconstruction may have been missed.", "The remaining notes are on the crystal's structure and ground state.", "In our tests on oxides, the gap in r²SCAN with a U missed measured ones by 0.5 eV on average, and was about as often too wide as too narrow.", "r²SCAN+U can choose the wrong magnetic order, or give one to a crystal that really has none."], "structure": {"origin_choice": 2, "cell": {"a": 3.865, "c": 13.154}, "sites": [["Sr", "2c", 0.25, 0.25, 0.1045], ["Sr", "2c", 0.25, 0.25, 0.3771], ["Fe", "2c", 0.25, 0.25, 0.7719], ["O", "2c", 0.25, 0.25, 0.9174], ["O", "4f", 0.75, 0.25, 0.2544], ["F", "2c", 0.25, 0.25, 0.5658]], "relaxed_in": "r²SCAN+U (U = 2.5 eV on Fe)", "starting_structure": "a measured one from the Crystallography Open Database", "slab": {"atoms": 140, "thickness_A": 18.5, "surface_cell": {"a": 7.73, "b": 14.24, "gamma": 74.3}}}, "values": {"surface_energy_J_per_m2": 0.85, "ionisation_energy_eV": 4.54, "electron_affinity_eV": 1.75, "ionisation_energy_hse06_eV": 5.14, "electron_affinity_hse06_eV": 1.3, "gap_at_face_eV": 2.26, "filled_surface_states_above_valence_top_eV": 0.15, "empty_surface_states_below_conduction_bottom_eV": 0.38, "tensile_surface_stress_averaged_over_directions_N_per_m": 1.7, "outer_atoms_move_out_from_slab_middle_A": {"Fe": -0.12, "O": 0.1}, "moment_within_spheres_of_topmost_atoms_μB": {"Fe": 3.67}, "their_moment_within_spheres_in_the_crystal_μB": {"Fe": 3.78}}, "ground_state": {"method": "r²SCAN+U", "program": "dft", "energy_above_hull_meV_per_atom": 3, "magnetic_order": "antiferromagnetic"}, "run_times": {"this_property": ["The learned potential PET-OMat, first guess at the structure, which DFT may not use (28 atoms): 11 s on 4 vCPUs (Intel Xeon).", "The learned potential PET-OMat, screening and relaxations of candidate slabs, 4 runs: from 85 s (at most 96 atoms, 1 face) to 7.5 min (at most 200 atoms, 7 faces) on 16 vCPUs, summing to 13 min.", "r²SCAN+U relaxation in a fixed cell, 6 runs (spin-polarised, cell with vacuum): from 12 s (28 atoms, 9 k-points, 4 steps) to 5.0 min (140 atoms, 6 k-points, 6 steps) on 16 vCPUs (AMD EPYC), summing to 16 min.", "r²SCAN+U single point, 3 runs (28 atoms, spin-polarised): from 30 s (9 k-points, cell with vacuum) to 48 s (16 k-points, cell with vacuum) on 4 vCPUs (AMD EPYC), summing to 1.9 min.", "r²SCAN+U single point, 9 runs (spin-polarised): from 16 s (28 atoms, 42 k-points) to 3.2 min (140 atoms, 6 k-points, cell with vacuum) on 16 vCPUs (AMD EPYC), summing to 11 min.", "r²SCAN+U single point with band energies, 3 runs (spin-polarised, cell with vacuum): from 1.8 min (56 atoms, 16 k-points, bands at 28 k-points) to 7.8 min (140 atoms, 6 k-points, bands at 17 k-points) on 16 vCPUs (AMD EPYC), summing to 17 min.", "r²SCAN+U single point with band energies (28 atoms, 16 k-points, bands at 1 k-point, spin-polarised): 27 s on 4 vCPUs (AMD EPYC).", "HSE06 single point with band energies (28 atoms, 16 k-points, bands at 2 k-points, spin-polarised): 60 s on 16 vCPUs (AMD EPYC).", "HSE06 single point (28 atoms, 9 k-points, spin-polarised, cell with vacuum): 16 min on 16 vCPUs (AMD EPYC).", "HSE06 single point, 2 runs (84 atoms, 2 k-points, spin-polarised, cell with vacuum): 32 to 42 min each on 32 vCPUs (AMD EPYC).", "Together these used 59 vCPU-hours.", "These runs were for 3 cuts of its faces together."]}}